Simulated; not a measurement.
{"formula": "Sc6P2S", "space_group": "P2_1/c", "property": "plasma frequency and Fermi velocity", "method": {"name": "r²SCAN", "program": "The DFT code and BoltzTraP2 26.3.1", "known_error": "In our tests on 28 metals, its plasma frequencies missed the measured ones by 13% in the median and were mostly too high, most of all in the magnets Fe and FeSn, at 1.7 and 2.6 times the measured."}, "notes": ["BoltzTraP2 interpolated the bands from 1200 irreducible k-points. The sums over the Fermi surface are at 300 K, without spin–orbit coupling. The plasma frequency is Drude's, unscreened. All electrons are taken to have one mean free path λ, which isn't calculated. Correlations that make electrons heavier are left out."], "structure": {"cell": {"a": 6.021, "b": 6.821, "c": 10.447, "beta": 123.1}, "sites": [["Sc", "4e", 0.0931, 0.0398, 0.2612], ["Sc", "4e", 0.2149, 0.6662, 0.0606], ["Sc", "4e", 0.4068, 0.1879, 0.0596], ["P", "4e", 0.3227, 0.1262, 0.7641], ["S", "2a", 0, 0, 0]], "relaxed_in": "r²SCAN", "starting_structure": "a calculated one from the Alexandria database"}, "values": {"plasma_frequency_eV": 1.69, "rms_fermi_velocity_1e5_m_per_s": 1.57, "resistivity_times_mean_free_path_1e-16_ohm_m2": 29.7, "lowest_plasma_frequency_eV": 1.61, "highest_plasma_frequency_eV": 1.78, "resistivity_times_mean_free_path_along_best_axis_1e-16_ohm_m2": 25.7, "resistivity_times_mean_free_path_along_worst_axis_1e-16_ohm_m2": 33.6}, "ground_state": {"method": "r²SCAN", "program": "dft", "energy_above_hull_meV_per_atom": 44, "magnetic_order": "none"}, "notes_on_the_results": {"notes": ["The plasma frequency is 1.78 eV at 13° from [10−1], 1.67 at 22° from [101] and 1.61 along b, with a root mean square of 1.69. On their own k-mesh, these sums have 0.88 states per eV and atom at the Fermi level.", "The resistivity times λ is 25.7 × 10⁻¹⁶ Ω m² along [10−1], 30.8 at 20° from the normal to the bc plane and 33.6 along b, with a harmonic mean of 29.7."]}, "run_times": {"this_property": ["r²SCAN single point with band energies, 7 runs (18 atoms, 126 k-points): from 16 s (bands at 63 k-points) to 95 s (bands at 1,200 k-points) on 16 vCPUs (AMD EPYC), summing to 4.7 min.", "BoltzTraP2, band interpolation and Boltzmann transport, 4 runs (18 atoms): from 2 s (9 bands, 63 irreducible k-points) to 7 s (10 bands, 1,200 irreducible k-points) on 4 vCPUs (AMD EPYC), summing to 15 s.", "Together these used 76 vCPU-minutes."]}}